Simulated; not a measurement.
{"formula": "SrY2Si6", "space_group": "P6/mmm", "property": "optical response and colour of a metal", "method": {"name": "r²SCAN", "program": "dft", "known_error": "In our tests on 21 metals, its reflectance near 633 nm missed the measured one by 4 percentage points in the median, but by 19 to 28 in copper, TiN and AuAl₂, and in an earlier test by 38 in VN."}, "notes": ["The spectrum is that of independent particles, without local fields or spin–orbit coupling. The free electrons' damping isn't calculated, but taken as 0.1 eV. The transitions between bands are smeared by 0.1 eV, and their lifetimes, which would smooth peaks and dips, are left out.", "A reflectance is a flat surface's at normal incidence, and the colour is that of its mirror reflection in daylight. They and ε are means over polarisations. The film is free-standing and has that mean ε, and the sunlight is AM1.5G. The sphere is far smaller than the wavelength, and a value for a range is a mean over photon energy.", "The lowest plasmon is taken as the first energy at which ε₁ rises through zero with an ε₂ under 2, or under 5 if that zero is sharp. The strongest peak of energy loss can lie far higher. Over 8 eV ε₁ often grazes zero, so the plasmon can be many eV wide, and another zero could have counted. Its energy hasn't been tested against measurement."], "values": {"unscreened_plasma_energy_of_free_electrons_eV": 5.61, "least_unscreened_plasma_energy_over_polarisations_eV": 4.01, "polarisation_of_plasmon_and_onset": "across c", "lowest_plasmon_eV": 15.0, "interband_onset_eV": null, "reflectance_percent": {"450 nm": 61, "550 nm": 67, "633 nm": 71, "650 nm": 72}, "permittivity_at_633_nm": {"ε1": -17, "ε2": 16}, "interband_ε2": {"0.5 eV": 80, "0.75 eV": 56, "1 eV": 48, "1.25 eV": 41, "1.5 eV": 32, "2 eV": 15, "3 eV": 6.9, "5 eV": 8.7}, "plasmonic_quality_−ε1/ε2_at_633_nm": 1.0, "colour_CIELAB": {"L*": 86, "a*": 0, "b*": 6, "C*": 6}, "sunlight_absorbed_by_an_opaque_piece_percent": 30, "daylight_through_a_10_nm_film_percent": 27, "width_of_hyperbolic_range_eV": 0.0, "absorption_of_a_small_sphere_in_water_um2_per_um3": {"400 to 700 nm": 18, "700 to 1350 nm": 3.5}, "mean_interband_ε2_from_800_to_2500_nm": 49}, "structure": {"cell": {"a": 7.109, "c": 4.142}, "sites": [["Sr", "1a", 0, 0, 0], ["Y", "2c", "1/3", "2/3", 0], ["Si", "6k", 0.3376, 0, 0.5]], "relaxed_in": "r²SCAN", "starting_structure": "a guess, made by putting other elements into a known structure and scaling its cell"}, "ground_state": {"method": "r²SCAN", "program": "dft", "energy_above_hull_meV_per_atom": 109, "magnetic_order": "none"}, "notes_on_the_results": {"notes": ["The free electrons' plasma energy is 5.61 eV (6.3 across c and 4.0 along c). The plasmon is given for light polarised across c, where the crystal conducts best. With the transitions between bands, the lowest plasmon lies at 15.00 eV, where that polarisation's ε₁ rises through zero and ε₂, with the free electrons' part, is 0.17.", "Up to 8 eV, the mean ε₂ of the transitions between bands has a local peak of 9.8 at 4.7 eV. For light polarised across c, the ε₂ of the transitions between bands is already over 1 at 0.3 eV, the lowest energy that is looked at, so no onset is given. A clear window, in which it stays under 1 just above the plasmon, is looked for only where the plasmon lies under 5 eV.", "At 633 nm, by axis, ε is −23 + 17i across c and −4.6 + 14i along c. Depending on the polarisation, it reflects 79% across c and 55% along c, a contrast of 24 points.", "The absorption of a small sphere of it in water has no strong, clear peak between 0.5 and 5 eV, but rises to 59 μm² per μm³ by 5 eV. The sphere's plasmon needs ε₁ near −3.5 and a small ε₂.", "From 2.72 eV to 4.04 eV, ε₁ is negative for one polarisation and positive for another, and that is the widest of several such stretches. But to count as hyperbolic it has to be larger in size than ε₂ in both, and no such range is 0.05 eV wide. Within that stretch it comes nearest at 3.57 eV, where ε is −2.7 + 6.6i across c and 3.8 + 9.2i along c."]}, "run_times": {"this_property": ["r²SCAN single point with independent-particle optics (9 atoms, 396 k-points, 98 bands, k·p interpolation between the k-points): 59 s on 4 vCPUs (AMD EPYC)."]}}